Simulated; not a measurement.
{"formula": "MgTiAu2", "space_group": "Fm-3m", "property": "relaxed structure and formation energy", "method": {"name": "r²SCAN", "program": "our DFT code", "known_error": "On alloys and other crystals with few anions or none in our tests, it missed measured formation enthalpies by 0.05 eV per atom and volumes by 1.5% on average. Its competing phases and elements may have used any of our builds. Put on one zero, their energies agreed within 0.13 meV per atom in nine of ten, but about one magnetic run in fifty ended in another state."}, "notes": ["A learned potential took the relaxation's first steps, and DFT finished it. No distortion of lower symmetry was looked for, except any that an order of spins or orbitals brings, so the crystal may be unstable against one.", "The values with spin–orbit coupling rest on a further run, with no atom moved. All the others leave it out. In our tests on six compounds, our DFT code and VASP differed by 0.01 eV per atom on average in the coupling's effect on the formation energy.", "The hull is built from a list of measured and predicted phases of these elements, in the same method. Most of those were relaxed by a learned potential and then loosely by DFT, which in a few left the potential's cell as it was.", "In our tests the cohesive energies of 22 transition metals missed by 0.4 eV per atom on average, and a compound carries its elements' errors in proportion.", "The states at the Fermi level are averaged over about 0.1 eV.", "The formation energy is relative to hcp Mg, ω-Ti (lower in r²SCAN than its usual form) and fcc Au.", "Our list of phases has no other structure of this formula, so none was compared.", "This is the lowest state found from five collinear starts."], "values": {"formation_energy_eV_per_atom": -0.502, "energy_above_hull_meV_per_atom": 42, "cohesive_energy_eV_per_atom": 3.81, "band_gap_eV": 0.0, "states_at_fermi_level_per_eV_per_atom": 0.62, "unenhanced_sommerfeld_coefficient_mJ_per_K2_per_mol_of_atoms": 1.47, "density_g_per_cm3": 11.3, "volume_Å3_per_atom": 17.12, "magnetic_order": "none", "formation_energy_with_spin_orbit_eV_per_atom": -0.53, "band_gap_with_spin_orbit_eV": 0.0, "states_at_fermi_level_with_spin_orbit_per_eV_per_atom": 0.65, "dimensions_of_bonding": 3, "is_polar": false, "nearest_neighbours_Å": {"Mg–Au": 2.81, "Ti–Au": 2.81}, "neighbours": {"Mg": "8 Au at 2.81 Å and 6 Ti at 3.25 Å", "Ti": "8 Au at 2.81 Å and 6 Mg at 3.25 Å", "Au": "4 Mg at 2.81 Å, 4 Ti at 2.81 Å and 6 Au at 3.25 Å"}, "lowest_mixture_of_other_formulas": [{"formula": "MgAu", "space_group": "Pm-3m", "share_of_atoms": 0.5, "formation_energy_eV_per_atom": -0.61, "structure_is_from": "the Materials Project"}, {"formula": "TiAu", "space_group": "Pmma", "share_of_atoms": 0.5, "formation_energy_eV_per_atom": -0.478, "structure_is_from": "the Materials Project"}], "energy_above_that_mixture_meV_per_atom": 42}, "structure": {"cell": {"a": 6.494}, "sites": [["Mg", "4a", 0, 0, 0], ["Ti", "4b", 0.5, 0.5, 0.5], ["Au", "8c", 0.25, 0.25, 0.25]], "relaxed_in": "r²SCAN", "before_relaxation": {"source": "a calculated one from the Alexandria database", "space_group": "Fm-3m", "cell": {"a": 6.544}, "sites": [["Mg", "4a", 0, 0, 0], ["Ti", "4b", 0.5, 0.5, 0.5], ["Au", "8c", 0.25, 0.25, 0.25]]}}, "notes_on_the_results": {"notes": ["The relaxed crystal is itself among the listed phases, one built by analogy with a form of MgHfAu₂."]}, "run_times": {"relaxation_and_ground_state": ["The learned potential PET-MAD, first guess at the structure, which DFT may not use (4 atoms): 9 s on 4 vCPUs (AMD EPYC).", "Our DFT code, r²SCAN single point, 7 runs: from 5 s (4 atoms, 8×8×8 k-mesh, light settings) to 18 s (8 atoms, 256 k-points, spin-polarised, light settings) on 4 vCPUs (AMD EPYC), summing to 62 s.", "Our DFT code, r²SCAN single point, 2 runs (8 atoms, 1,728 k-points, spin-polarised): 21 s each on 16 vCPUs (AMD EPYC).", "Our DFT code, r²SCAN relaxation, 3 runs (4 atoms): from 9 s (8×8×8 k-mesh, 5 steps) to 11 s (3,456 k-points, 4 steps) on 4 vCPUs (AMD EPYC), summing to 30 s.", "Our DFT code, r²SCAN single point with band energies (4 atoms, 9×9×9 k-mesh, bands at 108 k-points): 6 s on 4 vCPUs (AMD EPYC).", "Our DFT code, r²SCAN single point with density of states (4 atoms, 2,000 k-points): 10 s on 4 vCPUs (AMD EPYC).", "Our DFT code, r²SCAN+SOC single point with density of states (4 atoms, 2,000 k-points): 10 s on 16 vCPUs (AMD EPYC).", "Together these used 22 vCPU-minutes."]}}